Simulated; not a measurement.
{"formula": "YBi(PO4)2", "space_group": "I-4m2", "property": "point defect", "of": {"defect": "interstitial Y"}, "method": {"name": "r²SCAN supercell at one k-point, searched from several starting structures in PBEsol, corrected for its size, and set against HSE06's band edges", "program": "VASP 6.6.1, with our DFT code for the band edges and the permittivity, and pydefect 0.10.1 for the correction"}, "notes": ["Charges from +3 to −3 were calculated, in a supercell of 72 atoms whose images lie 9.9 Å apart. There, at one mean-value k-point, away from Γ, VASP relaxed 16 defect structures with PBEsol, and then, with r²SCAN, the best at each charge that the defect held. A relaxation stops, often at its first step in the second functional, once it is predicted to gain under 4 meV more in the first or 8 meV in the second, and that gain is counted. One that runs out of steps may have up to 50 meV left. The size correction (after Kumagai and Oba) uses a static permittivity of 13.4 to 16.6 by axis.", "The remaining notes are on the crystal's structure and ground state.", "With spin–orbit coupling a gap in r²SCAN is usually too narrow, so it needn't be nearer the real one than the gap without."], "caution": "Some of these results are doubtful; see the notes after them.", "structure": {"cell": {"a": 7.015, "c": 6.11}, "sites": [["Y", "2a", 0, 0, 0], ["Bi", "2c", 0, 0.5, 0.25], ["P", "2b", 0, 0, 0.5], ["P", "2d", 0, 0.5, 0.75], ["O", "8i", 0.1696, 0, 0.6606], ["O", "8i", 0.3247, 0, 0.0966]], "relaxed_in": "r²SCAN", "starting_structure": "a calculated one, made by putting other elements into a structure from the Materials Project or the Crystallography Open Database and relaxing it with the learned potential PET-OMat"}, "values": {"host_band_gap_eV": 6.24, "stable_charges": null, "transition_levels": [{"charges": "+3/+2", "above_valence_band_eV": 2.91, "below_conduction_band_eV": 3.33}, {"charges": "+2/+1", "above_valence_band_eV": 3.43, "below_conduction_band_eV": 2.81}, {"charges": "+1/0", "above_valence_band_eV": 4.98, "below_conduction_band_eV": 1.27}, {"charges": "0/-1", "above_valence_band_eV": null, "below_conduction_band_eV": null}, {"charges": "-1/-3", "above_valence_band_eV": null, "below_conduction_band_eV": null}], "formation_energy_with_fermi_level_at_valence_band_top_eV": {"+3": -2.33, "+2": 0.58, "+1": 4.01, "0": 8.98, "-1": null, "-2": 20.56, "-3": 25.44}, "formation_energy_with_fermi_level_in_mid_gap_eV": 6.82, "growth_for_these_energies": {"favours_the_defect": "most", "chemical_potentials_from_elements_at_0_K_eV": {"Y": -7.27}, "in_equilibrium_with": ["the phases into which the crystal would decompose, in its place", "elemental Bi", "solid BiPO₄ from the Materials Project", "solid YPO₄ from the Materials Project"]}, "opposite_growth": {"chemical_potentials_from_elements_at_0_K_eV": {"Y": -10.23}, "in_equilibrium_with": ["the phases into which the crystal would decompose, in its place", "O₂ gas at 1000 K and 1 bar", "solid BiPO₄ from the Materials Project", "solid YPO₄ from the Materials Project", "solid Bi₂P₄O₁₃ from the Materials Project"], "adds_to_formation_energy_eV": 2.95}, "unpaired_electrons": {"+3": 0, "+2": 1, "+1": 0, "0": 1, "-1": 0, "-3": 0}, "capture_of_a_carrier": {"charge_before": 3, "captures": "electron", "zero_phonon_line_eV": 3.33, "relaxation_energy_eV": 1.71, "mean_phonon_energy_meV": 50, "huang_rhys_factor": null, "classical_barrier_to_nonradiative_capture_eV": 0.39, "emission_peak_if_radiative_eV": 1.62, "emission_width_at_300_K_eV": 0.79}}, "ground_state": {"method": "r²SCAN", "program": "our DFT code", "energy_above_hull_meV_per_atom": 22, "magnetic_order": "none"}, "notes_on_the_results": {"notes": ["Aligned by the mean electrostatic potential, HSE06's valence-band top lies 0.58 eV below r²SCAN's, and its conduction-band bottom 0.23 eV above r²SCAN's, whose gap is 5.43 eV with the supercell's settings. These values leave out spin–orbit coupling, which narrows the ground state's gap by 1.26 eV. Unless it is said below, a deep level stays put while those edges move, so its depth changes by that edge's shift.", "At a charge of +3, it has 6 O at 2.16 to 2.40 Å. At a charge of +2, with one unpaired electron and 64% of the atoms' spin on one Bi, it has 6 O at 2.14 to 2.35 Å, and one Bi atom has moved 1.1 Å away from it. At a charge of +1, it has 6 O at 2.15 to 2.42 Å, and one Bi atom has moved 1.2 Å away from it. At a charge of 0, with one unpaired electron and 56% of the atoms' spin on one Bi, it has 6 O at 2.14 to 2.51 Å, and one Bi atom has moved 1.4 Å away from it. At a charge of −3, it has 6 O at 2.11 to 2.52 Å, and 3 O atoms have moved 0.8 to 1.1 Å off their sites.", "These energies put the crystal 22 meV per atom above its competing phases of other formulas, which is within the functional's error, so it is taken as level with them, which narrows the chemical potentials' range or fixes them. From its element at 0 K, whatever else that would form, it costs 7.27 eV less.", "At a charge of +3 the defect can capture an electron from the conduction-band bottom, which frees 3.33 eV. The atoms then move, by 10.6 amu^½ Å in mass-weighted distance, and give 1.71 eV to phonons, so the emission peaks at 1.62 eV. Of that relaxation, 0.44 eV is the correction for the cell's size, mostly for the ions' polarisation beyond it. The motion and its forces are only those within the cell. By the forces that set off that motion, the phonons' mean energy is 50 meV, and so the Huang–Rhys factor is 34. That makes the band 0.69 eV wide at half its height in the cold, and 0.79 eV at 300 K. The two states' parabolas cross 0.39 eV up, which is the classical barrier to capture without light. Any error in HSE06's gap passes into these energies. Stiff modes rule the phonons' mean energy, and far softer ones the atoms' motion, so that Huang–Rhys factor can't be trusted. The electron is taken from its band's edge, though by this method it first traps itself in this crystal, by 0.95 eV, which would lower the zero-phonon line by as much. In our tests in GaN, this method's emission peaks were 0.15 to 0.9 eV too low.", "The closed shell at a charge of −1 came out unstable beside a stable open one, from whose structure it wasn't started. So a lower form or spin of it may have been missed, and its energy and levels aren't settled.", "These numbers aren't settled, and are only for information. The charges that came out stable are +3, +2, +1, 0 and −3. With the Fermi level at the valence-band top, the formation energy came out at 15.39 eV at a charge of −1. Counted from the valence-band top, the runs put the level (0/−3) at 5.49 eV.", "O₂ is taken as no richer than at 1000 K and 1 bar, and all else is at 0 K. With the Fermi level less than 0.78 eV above the valence-band top its energy is below zero, so it would form until it had pushed the Fermi level back.", "The size correction reaches 1.7 eV, so the energy at a charge of +3 is less sure. Its structure at a charge of −1 isn't described here, and may differ by bonds that are broken or made. Each charge's spin was chosen at a k-point that splits degenerate levels, and in PBEsol unless another came close there, so a higher one may be the true one. Only its likeliest places were calculated, so a lower one may have been missed. Only the nearest neighbours are listed, so longer bonds may be left out. Where Y has a partly filled d shell, its levels are less sure, since r²SCAN misplaces such a shell. In such a compound of Bi, HSE06's gap may be too wide as well as too narrow, and the levels' depths err with it. The edges' error also passes into the formation energies of charged states, and of those with a shallow or localised carrier.", "The remaining notes are on the crystal's structure and ground state.", "Without spin–orbit coupling, a wide gap in r²SCAN of an oxide of Bi is typically within about 10% of the measured edge of absorption."], "on_the_method": {"known_error": "This sort of defect wasn't checked systematically, but donors' levels deeper than 0.1 eV were 0.4 eV from measured ones on average, and anion vacancies' 0.6 eV; formation energies were 0.5 eV off for Schottky and Frenkel pairs, nearly all in halides, and a like calculation of neutral oxygen vacancies was 0.8 eV off."}}, "run_times": {"this_property": ["Our DFT code, r²SCAN single point (12 atoms, 4×4×4 k-mesh): 8 s on 4 vCPUs (AMD EPYC).", "Our DFT code, HSE06 single point with band energies (12 atoms, 32 k-points, bands at 2 k-points): 12 s on 16 vCPUs (AMD EPYC).", "Our DFT code, r²SCAN single point with band energies (12 atoms, 5×5×5 k-mesh, bands at 4 k-points): 9 s on 4 vCPUs (Intel Xeon).", "Our DFT code, r²SCAN DFPT Γ-point phonons, permittivity and Born charges with their ground state (12 atoms, 4×4×4 k-mesh, further k-points of its own for the field's response): 21 s on 16 vCPUs (AMD EPYC).", "pydefect, finite-size charge corrections, 22 runs: 1 to 3 s each on 4 vCPUs, summing to 41 s.", "Its runs, timed or not, include those on the perfect crystal, and any on an element, but not those behind its hull of competing phases."]}}